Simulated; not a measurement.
{"formula": "Ca3WO6", "space_group": "R-3", "property": "infrared spectrum", "method": {"name": "r²SCAN, from the harmonic vibrations at Γ and the Born charges", "program": "dft", "known_error": "In our tests of r²SCAN on 200 measured infrared and Raman lines of 41 crystals, half of the frequencies were within 1.6% and nine in ten within 7%, soft ones worst, but no intensity was compared with a measurement."}, "notes": ["By symmetry, the optical modes are 9Ag + 9Eg, seen in Raman spectra alone; and 10Au + 10Eu, seen in infrared spectra alone.", "Only a few kinds of bond are examined in naming a mode's motion, so it may also stretch others.", "The lines are at their harmonic, transverse frequencies. Stability away from Γ wasn't calculated. Intensities are areas, averaged over directions and for a mole of the formula as it's written. A relative one has the largest as 100, and is null where symmetry forbids the line. Brackets give the direction of the field that is absorbed. Only the main shares of the kinetic energy are given.", "The values leave out spin–orbit coupling.", "The remaining notes are on the crystal's structure and ground state.", "In a wide-gap oxide of Ti, V, Nb, Ta, Mo or W, the gap in r²SCAN is typically 0 to 15% below the measured edge of absorption, by our tests."], "values": {"infrared_active_lines": 20, "strongest_line_cm-1": 356, "its_intensity_km_per_mol": 3012, "total_intensity_km_per_mol": 9772, "highest_polar_longitudinal_frequency_cm-1": 731, "lines": [{"frequency_cm-1": 103, "symmetry": "Eu (⊥ c)", "relative_intensity": 0, "raman_active": false, "kinetic_energy": "W 61%, Ca 25%", "motion": "shifts WO₆ groups"}, {"frequency_cm-1": 103, "symmetry": "Au (∥ c)", "relative_intensity": 0, "raman_active": false, "kinetic_energy": "W 69%, Ca 18%", "motion": "shifts WO₆ groups"}, {"frequency_cm-1": 149, "symmetry": "Eu (⊥ c)", "relative_intensity": 2, "raman_active": false, "kinetic_energy": "Ca 60%, O 23%, W 17%"}, {"frequency_cm-1": 190, "symmetry": "Eg", "relative_intensity": null, "raman_active": true, "kinetic_energy": "Ca 80%, O 20%"}, {"frequency_cm-1": 194, "symmetry": "Au (∥ c)", "relative_intensity": 0, "raman_active": false, "kinetic_energy": "Ca 76%"}, {"frequency_cm-1": 196, "symmetry": "Ag", "relative_intensity": null, "raman_active": true, "kinetic_energy": "Ca 92%"}, {"frequency_cm-1": 208, "symmetry": "Ag", "relative_intensity": null, "raman_active": true, "kinetic_energy": "Ca 84%, O 16%"}, {"frequency_cm-1": 214, "symmetry": "Au (∥ c)", "relative_intensity": 0, "raman_active": false, "kinetic_energy": "Ca 62%, W 36%"}, {"frequency_cm-1": 227, "symmetry": "Eu (⊥ c)", "relative_intensity": 27, "raman_active": false, "kinetic_energy": "Ca 59%, O 31%"}, {"frequency_cm-1": 229, "symmetry": "Eg", "relative_intensity": null, "raman_active": true, "kinetic_energy": "O 75%, Ca 25%", "motion": "turns WO₆ groups"}, {"frequency_cm-1": 239, "symmetry": "Eg", "relative_intensity": null, "raman_active": true, "kinetic_energy": "O 57%, Ca 43%"}, {"frequency_cm-1": 244, "symmetry": "Ag", "relative_intensity": null, "raman_active": true, "kinetic_energy": "O 79%, Ca 21%", "motion": "turns WO₆ groups"}, {"frequency_cm-1": 255, "symmetry": "Eu (⊥ c)", "relative_intensity": 9, "raman_active": false, "kinetic_energy": "Ca 57%, W 28%, O 16%"}, {"frequency_cm-1": 256, "symmetry": "Au (∥ c)", "relative_intensity": 20, "raman_active": false, "kinetic_energy": "Ca 61%, O 38%"}, {"frequency_cm-1": 266, "symmetry": "Eg", "relative_intensity": null, "raman_active": true, "kinetic_energy": "Ca 56%, O 44%"}, {"frequency_cm-1": 298, "symmetry": "Ag", "relative_intensity": null, "raman_active": true, "kinetic_energy": "O 76%, Ca 24%", "motion": "turns WO₆ groups"}, {"frequency_cm-1": 301, "symmetry": "Eg", "relative_intensity": null, "raman_active": true, "kinetic_energy": "Ca 91%"}, {"frequency_cm-1": 302, "symmetry": "Eu (⊥ c)", "relative_intensity": 10, "raman_active": false, "kinetic_energy": "O 69%, Ca 30%", "motion": "bends WO₆ groups"}, {"frequency_cm-1": 310, "symmetry": "Au (∥ c)", "relative_intensity": 2, "raman_active": false, "kinetic_energy": "O 98%", "motion": "bends WO₆ groups"}, {"frequency_cm-1": 311, "symmetry": "Ag", "relative_intensity": null, "raman_active": true, "kinetic_energy": "Ca 73%, O 27%"}, {"frequency_cm-1": 322, "symmetry": "Eu (⊥ c)", "relative_intensity": 0, "raman_active": false, "kinetic_energy": "O 88%", "motion": "bends WO₆ groups"}, {"frequency_cm-1": 325, "symmetry": "Au (∥ c)", "relative_intensity": 13, "raman_active": false, "kinetic_energy": "O 88%", "motion": "bends WO₆ groups"}, {"frequency_cm-1": 356, "symmetry": "Eu (⊥ c)", "relative_intensity": 100, "raman_active": false, "kinetic_energy": "O 64%, Ca 18%, W 17%", "motion": "bends WO₆ groups"}, {"frequency_cm-1": 357, "symmetry": "Au (∥ c)", "relative_intensity": 19, "raman_active": false, "kinetic_energy": "O 58%, Ca 25%, W 16%", "motion": "bends WO₆ groups"}, {"frequency_cm-1": 420, "symmetry": "Eu (⊥ c)", "relative_intensity": 3, "raman_active": false, "kinetic_energy": "O 80%", "motion": "bends WO₆ groups"}, {"frequency_cm-1": 432, "symmetry": "Au (∥ c)", "relative_intensity": 1, "raman_active": false, "kinetic_energy": "O 76%", "motion": "bends WO₆ groups"}, {"frequency_cm-1": 432, "symmetry": "Ag", "relative_intensity": null, "raman_active": true, "kinetic_energy": "O 97%", "motion": "bends WO₆ groups"}, {"frequency_cm-1": 440, "symmetry": "Ag", "relative_intensity": null, "raman_active": true, "kinetic_energy": "O 98%", "motion": "bends WO₆ groups"}, {"frequency_cm-1": 440, "symmetry": "Eg", "relative_intensity": null, "raman_active": true, "kinetic_energy": "O 98%", "motion": "bends WO₆ groups"}, {"frequency_cm-1": 471, "symmetry": "Eg", "relative_intensity": null, "raman_active": true, "kinetic_energy": "O 98%", "motion": "bends WO₆ groups"}, {"frequency_cm-1": 514, "symmetry": "Au (∥ c)", "relative_intensity": 18, "raman_active": false, "kinetic_energy": "O 91%", "motion": "stretches W–O antisymmetrically"}, {"frequency_cm-1": 553, "symmetry": "Eu (⊥ c)", "relative_intensity": 65, "raman_active": false, "kinetic_energy": "O 96%", "motion": "stretches W–O antisymmetrically"}, {"frequency_cm-1": 580, "symmetry": "Au (∥ c)", "relative_intensity": 26, "raman_active": false, "kinetic_energy": "O 98%", "motion": "stretches W–O antisymmetrically"}, {"frequency_cm-1": 583, "symmetry": "Eu (⊥ c)", "relative_intensity": 7, "raman_active": false, "kinetic_energy": "O 94%", "motion": "stretches W–O antisymmetrically"}, {"frequency_cm-1": 597, "symmetry": "Eg", "relative_intensity": null, "raman_active": true, "kinetic_energy": "O 100%", "motion": "stretches W–O antisymmetrically"}, {"frequency_cm-1": 654, "symmetry": "Eg", "relative_intensity": null, "raman_active": true, "kinetic_energy": "O 99%", "motion": "stretches W–O antisymmetrically"}, {"frequency_cm-1": 796, "symmetry": "Ag", "relative_intensity": null, "raman_active": true, "kinetic_energy": "O 99%", "motion": "stretches W–O symmetrically"}, {"frequency_cm-1": 810, "symmetry": "Ag", "relative_intensity": null, "raman_active": true, "kinetic_energy": "O 99%", "motion": "stretches W–O symmetrically"}]}, "structure": {"cell": {"a": 9.358, "c": 10.968}, "sites": [["Ca", "18f", 0.0415, 0.2697, 0.2057], ["W", "3a", 0, 0, 0], ["W", "3b", 0, 0, 0.5], ["O", "18f", 0.0261, 0.1773, 0.896], ["O", "18f", 0.0275, 0.1852, 0.4039]], "relaxed_in": "r²SCAN", "starting_structure": "a calculated one from the Alexandria database"}, "ground_state": {"method": "r²SCAN", "program": "dft", "energy_above_hull_meV_per_atom": 0, "magnetic_order": "none"}, "notes_on_the_results": {"notes": ["The Born charges, as means over directions and each element's atoms, are 2.46 for Ca, 6.97 for W and −2.39 for O. A line's dipole needn't follow from the mean Born charges, since their principal values run from −3.98 to −1.46 for O."]}, "run_times": {"this_property": ["r²SCAN DFPT Γ-point phonons, permittivity and Born charges with their ground state (20 atoms, 54 k-points, further k-points of its own for the field's response): 42 s on 16 vCPUs (AMD EPYC)."]}}